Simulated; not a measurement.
{"formula": "Ni3ZnB2", "space_group": "C2/m", "property": "electric field gradients and quadrupole couplings", "method": {"name": "r²SCAN", "program": "our DFT code", "known_error": "In our tests on 74 crystals, 83 quadrupole couplings of various elements lay typically 10% from the measured ones, and within 25% four times in five, though small ones can be far off."}, "notes": ["The gradients are for atoms at rest. Vzz is the tensor's principal value of largest size. A coupling is the size of eQVzz/h, for the isotope's tabulated quadrupole moment Q (Stone, IAEA, INDC(NDS)-0833, 2021). A site's number counts its element's sites in the structure's order."], "caution": "Some of these results are doubtful; see the notes after them.", "structure": {"cell": {"a": 9.425, "b": 2.854, "c": 8.359, "beta": 101.36}, "sites": [["Ni", "4i", 0.0054, 0, 0.2106], ["Ni", "4i", 0.1383, 0, 0.502], ["Ni", "4i", 0.282, 0, 0.2482], ["Zn", "4i", 0.3617, 0, 0.9753], ["B", "4i", 0.3434, 0, 0.6852], ["B", "4i", 0.4847, 0, 0.3872]], "relaxed_in": "r²SCAN", "starting_structure": "a measured one from the Crystallography Open Database"}, "values": {"sites": {"Ni1": {"Vzz_1e21_V_per_m2": -2.73, "asymmetry": 0.42, "isotope": "61Ni", "quadrupole_coupling_size_MHz": 10.7, "highest_NQR_line_MHz": 5.5}, "Ni2": {"Vzz_1e21_V_per_m2": 3.07, "asymmetry": 0.26, "isotope": "61Ni", "quadrupole_coupling_size_MHz": 12.0, "highest_NQR_line_MHz": 6.07}, "Ni3": {"Vzz_1e21_V_per_m2": -0.7, "asymmetry": 0.87, "isotope": "61Ni", "quadrupole_coupling_size_MHz": 2.76, "highest_NQR_line_MHz": 1.54}, "Zn": {"Vzz_1e21_V_per_m2": -3.85, "asymmetry": 0.18, "isotope": "67Zn", "quadrupole_coupling_size_MHz": 11.4, "highest_NQR_line_MHz": 3.38}, "B1": {"Vzz_1e21_V_per_m2": 0.55, "asymmetry": 0.11, "Vzz_axis": "at 77° to its shortest bond (to B)", "isotope": "11B", "quadrupole_coupling_size_MHz": 0.543, "highest_NQR_line_MHz": 0.272}, "B2": {"Vzz_1e21_V_per_m2": 0.37, "asymmetry": 0.27, "Vzz_axis": "along b", "isotope": "11B", "quadrupole_coupling_size_MHz": 0.368, "highest_NQR_line_MHz": 0.186}}}, "ground_state": {"method": "r²SCAN", "program": "our DFT code", "energy_above_hull_meV_per_atom": 0, "magnetic_order": "none"}, "notes_on_the_results": {"notes": ["By Löwdin's projections, B1's p orbital along the axis of Vzz holds 0.99 electrons, and the two across it 0.96 each on average; B2's p orbital along the axis of Vzz holds 0.92 electrons, and the two across it 0.95 each on average. These counts move charge from anions to cations, so they compare only between sites with like neighbours, and to about 0.03 electron. So small an imbalance says little about the gradient.", "The gradient at Ni1, Ni2 and Ni3 is less sure than the known error says. In our repeats of gradients over 0.3 × 10²¹ V/m² that passed our other checks, our DFT code's and VASP's sizes differed by over a quarter at 17 of 48 sites of Ni and 12 of 44 of Ir, against 4% of all others.", "At Ni1, Ni2, Ni3 and Zn, a coarser mesh of k-points may change the gradient by up to a quarter, or by 0.04 × 10²¹ V/m² where it is small.", "Where the asymmetry is near 1, Vzz's sign and axis say little.", "The remaining notes are on the crystal's structure and ground state.", "Learned potentials relaxed some other structures of this formula and put them higher, and DFT didn't calculate them, so one may still be lower."]}, "run_times": {"this_property": ["Our DFT code, r²SCAN single point with electric field gradients, 2 runs (12 atoms): 25 s (960 k-points) and 56 s (1,800 k-points) on 16 vCPUs.", "Our DFT code, r²SCAN single point (12 atoms, 960 k-points): 31 s on 16 vCPUs (Intel Xeon).", "Together these used 30 vCPU-minutes."]}}